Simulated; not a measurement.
{"formula": "LaY2Mg", "space_group": "P4/mmm", "property": "a calculation that gave no result", "of": {"calculation": "the spins' linear response", "settings": {"transition": "Néel", "functional": "r2SCAN"}}, "method": {"name": "the spins' linear response, for the crystal as relaxed in r²SCAN", "program": "dft"}, "notes": ["The remaining notes are on the crystal's structure and ground state.", "r²SCAN can give a metal moments that are too large, or that the real one lacks, and can choose the wrong order."], "structure": {"cell": {"a": 3.818, "c": 8.774}, "sites": [["La", "1a", 0, 0, 0], ["Y", "2h", 0.5, 0.5, 0.2818], ["Mg", "1b", 0, 0, 0.5]], "relaxed_in": "r²SCAN", "starting_structure": "a calculated one from the Alexandria database"}, "ground_state": {"method": "r²SCAN", "program": "dft", "energy_above_hull_meV_per_atom": 19, "magnetic_order": "antiferromagnetic"}, "notes_on_the_results": {"notes": ["The calculation in r²SCAN gave no ordering temperature. The response couldn't be completed, as happens where a moment dies on the finer mesh or the state is unstable, so there are no values."]}, "run_times": {"this_calculation": ["r²SCAN single point (8 atoms, 64 k-points, spin-polarised, light settings): 14 s on 4 vCPUs (AMD EPYC).", "r²SCAN single point with exchange couplings, stopped by an error (8 atoms, 507 k-points, spin-polarised): 33 s on 16 vCPUs (AMD EPYC).", "Together these used 9.7 vCPU-minutes."]}}